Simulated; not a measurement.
{"formula": "MnFe2Pd9", "space_group": "P4/mmm", "property": "plasma frequency and Fermi velocity", "method": {"name": "r²SCAN", "program": "The DFT code and BoltzTraP2 26.3.1", "known_error": "In our tests on 28 metals, its plasma frequencies missed the measured ones by 13% in the median and were mostly too high, most of all in the magnets Fe and FeSn, at 1.7 and 2.6 times the measured."}, "notes": ["BoltzTraP2 interpolated the bands from 5040 irreducible k-points. The sums over the Fermi surface are at 300 K, without spin–orbit coupling. The plasma frequency is Drude's, unscreened. All electrons are taken to have one mean free path λ, which isn't calculated. Correlations that make electrons heavier are left out.", "These are the figures of the magnetic order that is given, and can change much with that order.", "The remaining notes are on the crystal's structure and ground state.", "r²SCAN puts the magnetic metals Cr, Fe and Co too low in energy beside many of their compounds, so one that has been made can seem unstable, most of all where that element is among its competing phases.", "r²SCAN can give a metal moments that are too large, or that the real one lacks, and can choose the wrong order."], "values": {"plasma_frequency_eV": 4.96, "rms_fermi_velocity_1e5_m_per_s": 4.88, "resistivity_times_mean_free_path_1e-16_ohm_m2": 12.8, "lowest_plasma_frequency_eV": 4.79, "highest_plasma_frequency_eV": 5.05, "resistivity_times_mean_free_path_along_best_axis_1e-16_ohm_m2": 12.2, "resistivity_times_mean_free_path_along_worst_axis_1e-16_ohm_m2": 14.0, "spin_polarisation_of_current_percent": 46}, "structure": {"cell": {"a": 3.871, "c": 11.627}, "sites": [["Mn", "1a", 0, 0, 0], ["Fe", "2g", 0, 0, 0.3327], ["Pd", "1c", 0.5, 0.5, 0], ["Pd", "2e", 0, 0.5, 0.5], ["Pd", "2h", 0.5, 0.5, 0.3353], ["Pd", "4i", 0, 0.5, 0.1708]], "relaxed_in": "r²SCAN", "starting_structure": "a calculated one from the Alexandria database"}, "ground_state": {"method": "r²SCAN", "program": "dft", "energy_above_hull_meV_per_atom": 1, "magnetic_order": "ferromagnetic"}, "notes_on_the_results": {"notes": ["The plasma frequency is 5.05 eV in the ab plane and 4.79 along c, with a root mean square of 4.96.", "The resistivity times λ is 12.2 × 10⁻¹⁶ Ω m² in the ab plane and 14.0 along c, with a harmonic mean of 12.8.", "The mean plasma frequency is 4.24 eV for the majority spin and 2.57 eV for the minority spin, which add in squares. In these sums the two spins have 0.11 and 0.46 states per eV and atom, with root-mean-square velocities of 9.36 and 2.83 × 10⁵ m/s. With one relaxation time, the current's spin polarisation is 46%, in favour of the majority spin."]}, "run_times": {"this_property": ["r²SCAN single point with band energies, 33 runs (12 atoms, 486 k-points, spin-polarised): from 19 s (bands at 56 k-points) to 55 s (bands at 315 k-points) on 16 vCPUs (AMD EPYC), summing to 22 min.", "BoltzTraP2, band interpolation and Boltzmann transport, 5 runs (12 atoms): from 32 s (21 bands, 56 irreducible k-points) to 92 s (24 bands, 1,836 irreducible k-points) on 4 vCPUs (AMD EPYC), summing to 4.1 min.", "BoltzTraP2, band interpolation and Boltzmann transport (12 atoms, 24 bands, 5,040 irreducible k-points): 3.9 min on 32 vCPUs (AMD EPYC).", "Together these used 8.3 vCPU-hours."]}}